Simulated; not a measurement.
{"formula": "Ca3Ag6Ga5", "space_group": "Pmmn", "property": "electric field gradients and quadrupole couplings", "method": {"name": "r²SCAN", "program": "dft", "known_error": "In our tests on 74 crystals, 83 quadrupole couplings of various elements lay typically 10% from the measured ones, and within 25% four times in five, though small ones can be far off."}, "notes": ["The gradients are for atoms at rest. Vzz is the tensor's principal value of largest size. A coupling is the size of eQVzz/h, for the isotope's tabulated quadrupole moment Q (Stone, IAEA, INDC(NDS)-0833, 2021). A site's number counts its element's sites in the structure's order."], "caution": "Some of these results are doubtful; see the notes after them.", "structure": {"origin_choice": 2, "cell": {"a": 4.52, "b": 13.522, "c": 9.168}, "sites": [["Ca", "2a", 0.25, 0.25, 0.2419], ["Ca", "4e", 0.25, 0.5482, 0.2538], ["Ag", "2b", 0.25, 0.75, 0.0676], ["Ag", "2b", 0.25, 0.75, 0.4418], ["Ag", "4e", 0.25, 0.1178, 0.9641], ["Ag", "4e", 0.25, 0.581, 0.6167], ["Ga", "2a", 0.25, 0.25, 0.744], ["Ga", "4e", 0.25, 0.1207, 0.5296], ["Ga", "4e", 0.25, 0.5825, 0.9027]], "relaxed_in": "r²SCAN", "starting_structure": "a calculated one from the Alexandria database"}, "values": {"sites": {"Ca1": {"Vzz_1e21_V_per_m2": 1.44, "asymmetry": 0.27, "isotope": "43Ca", "quadrupole_coupling_size_MHz": 1.42, "highest_NQR_line_MHz": 0.302}, "Ca2": {"Vzz_1e21_V_per_m2": -0.53, "asymmetry": 0.98, "isotope": "43Ca", "quadrupole_coupling_size_MHz": 0.52, "highest_NQR_line_MHz": 0.1}, "Ag1": {"Vzz_1e21_V_per_m2": 7.12, "asymmetry": 0.38}, "Ag2": {"Vzz_1e21_V_per_m2": 4.48, "asymmetry": 0.33}, "Ag3": {"Vzz_1e21_V_per_m2": 10.3, "asymmetry": 0.48}, "Ag4": {"Vzz_1e21_V_per_m2": -4.89, "asymmetry": 0.51}, "Ga1": {"Vzz_1e21_V_per_m2": -2.14, "asymmetry": 0.76, "Vzz_axis": "along b", "isotope": "69Ga", "quadrupole_coupling_size_MHz": 8.86, "highest_NQR_line_MHz": 4.84}, "Ga2": {"Vzz_1e21_V_per_m2": 4.29, "asymmetry": 0.43, "Vzz_axis": "towards a neighbouring Ag", "isotope": "69Ga", "quadrupole_coupling_size_MHz": 17.7, "highest_NQR_line_MHz": 9.13}, "Ga3": {"Vzz_1e21_V_per_m2": 6.33, "asymmetry": 0.79, "Vzz_axis": "at 86° to its shortest bond (to Ag)", "isotope": "69Ga", "quadrupole_coupling_size_MHz": 26.2, "highest_NQR_line_MHz": 14.4}}}, "ground_state": {"method": "r²SCAN", "program": "dft", "energy_above_hull_meV_per_atom": 38, "magnetic_order": "none"}, "notes_on_the_results": {"notes": ["At Ga1, a coarser mesh of k-points changes the gradient by 15%.", "At Ga2, a coarser mesh of k-points changes the gradient by 5%.", "By Löwdin's projections, Ga1's p orbital along the axis of Vzz holds 0.86 electrons, and the two across it 0.88 each on average; Ga2's p orbital along the axis of Vzz holds 0.79 electrons, and the two across it 0.89 each on average; Ga3's p orbital along the axis of Vzz holds 0.80 electrons, and the two across it 0.94 each on average. These counts move charge from anions to cations, so they compare only between sites with like neighbours, and to about 0.03 electron. In our tests an imbalance of under 0.2 electron followed the gradient poorly.", "At Ca1, Ca2, Ag1, Ag2, Ag3 and Ag4, a coarser mesh of k-points may change the gradient by up to a quarter, or by 0.04 × 10²¹ V/m² where it is small.", "Where the asymmetry is near 1, Vzz's sign and axis say little."]}, "run_times": {"this_property": ["r²SCAN single point with electric field gradients, 2 runs (28 atoms): 28 s (135 k-points) and 50 s (192 k-points) on 16 vCPUs (Intel Xeon).", "r²SCAN single point (28 atoms, 162 k-points): 2.0 min on 16 vCPUs (Intel Xeon).", "Together these used 53 vCPU-minutes."]}}